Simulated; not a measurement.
{"formula": "AlVO4", "space_group": "I-4", "property": "dielectric response", "method": {"name": "r²SCAN perturbation theory, at 0 K", "program": "dft", "known_error": "In our tests against measurements, in r²SCAN, electronic permittivities under 5, in transition metals' compounds, were typically 10% off (4 crystals), and static ones under 20 were 4% off (85, mostly measured at room temperature)."}, "notes": ["The indices and the reflectance, at normal incidence, hold well below the gap and above the vibrations, and the polarisability is by Clausius and Mossotti's relation. A single permittivity is a mean over directions, and the single index and the reflectance follow from the mean electronic permittivity. The principal indices are listed lowest first, and the birefringence is their spread.", "Tensors have x along a and y in the plane of a and b, and a Born tensor is that of the atom at its site's listed position, with a row for each direction of the field.", "The listed frequencies are harmonic, at Γ and transverse, with each degenerate set given once. Stability away from Γ wasn't calculated.", "The static permittivity is for a cell that keeps its shape, so it leaves out any part from a piezoelectric strain.", "The remaining notes are on the crystal's structure and ground state.", "In our tests on thirteen oxides of pentavalent V, the gap in r²SCAN was from 13% narrower than the measured one to 30% wider, and more often wider."], "caution": "The crystal's structure or ground state is in some doubt; see the notes after the results.", "values": {"static_permittivity": 4.45, "electronic_permittivity": 2.47, "ionic_permittivity": 1.98, "refractive_index": 1.57, "principal_refractive_indices": [1.572, 1.572, 1.574], "birefringence": 0.002, "reflectance_below_the_gap": 0.05, "electronic_polarisability_Å3_per_formula_unit": 9.6, "static_permittivity_tensor": [[4.49, 0, 0], [0, 4.49, 0], [0, 0, 4.37]], "electronic_permittivity_tensor": [[2.47, 0, 0], [0, 2.47, 0], [0, 0, 2.48]], "born_charges_e": [{"site": "Al", "mean": 3.76, "tensor": [[3.74, -0.41, 0], [0.41, 3.74, 0], [0, 0, 3.81]]}, {"site": "V", "mean": 3.75, "tensor": [[3.75, 0.27, 0], [-0.27, 3.75, 0], [0, 0, 3.76]]}, {"site": "O", "mean": -1.88, "tensor": [[-0.8, 0.17, 0.12], [0.1, -2.94, -1.55], [0.11, -1.54, -1.89]]}], "infrared_active_frequencies_cm-1": [44, 320, 358, 361, 569, 572, 906, 908], "permittivity_that_each_adds": [0.15, 0.05, 0.43, 0.21, 0.07, 0.15, 0.62, 0.31], "other_optical_frequencies_cm-1": [141, 318, 1043], "highest_polar_longitudinal_frequency_cm-1": 1075}, "structure": {"cell": {"a": 5.547, "c": 7.937}, "sites": [["Al", "2a", 0, 0, 0], ["V", "2c", 0, 0.5, 0.25], ["O", "8g", 0.0439, 0.2536, 0.1267]], "relaxed_in": "r²SCAN", "starting_structure": "a calculated one from the Alexandria database"}, "ground_state": {"method": "r²SCAN", "program": "dft", "energy_above_hull_meV_per_atom": 40, "magnetic_order": "none"}, "notes_on_the_results": {"notes": ["Of the 1.98 that the ions add to the mean permittivity, 0.62 comes from the vibration at 906 cm⁻¹ (kinetic energy 78% O and 19% V), 0.43 from that at 358 cm⁻¹ (68% O, 17% Al and 14% V) and 0.31 from that at 908 cm⁻¹ (78% O and 19% V). The lowest vibration that adds 0.1 or more is at 44 cm⁻¹ (99% O), and adds 0.15. The polar vibrations' mean frequency, weighted by what each adds and taken over inverse squares, is 154 cm⁻¹.", "The lowest optical vibration's kinetic energy is 99% O, and the highest one's 100% O.", "The remaining notes are on the crystal's structure and ground state.", "The crystal lies 40 meV per atom above another structure of this formula, one from the Materials Project in space group P-1."]}, "run_times": {"this_property": ["r²SCAN DFPT Γ-point phonons, permittivity and Born charges with their ground state (6 atoms, 4×4×4 k-mesh, further k-points of its own for the field's response): 26 s on 4 vCPUs (Intel Xeon)."]}}